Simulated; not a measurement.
{"material": "I4/mmm NbPd₃(112) on Pmmn Cu₃Sn(100)", "family": "joints between two conductors", "design": {"substrate": "Cu3Sn", "film": "NbPd3", "fit": 1}, "method": "One abrupt interface between two stoichiometric slabs in vacuum, at 0 K, with the film strained to the substrate. Indices are on the axes of each space group's standard setting. Each crystal was relaxed beforehand in r²SCAN+rVV10 in VASP. The learned potential PET-MAD ranked its faces and endings, and with D3 chose the arrangement, and but for magnetic metals and some other magnets set the film's thinning and inner displacements and each slab's far face, which DFT holds as they are. r²SCAN+rVV10 in our DFT code (PAW, 480 eV, dipole correction) relaxed up to 6 Å on each side of the interface, and the same atoms of each slab alone, for up to three pairs of endings. The values are those of the pair with the highest work of separation less the cost of its two cuts, which is the potential's less what the bare slabs gain in DFT.", "check_against_measurements": {"summary": "The works were compared with published values for 30 pairs. The 6 pairs of solid elements, whose values rest on estimated surface energies, were 0.27 J/m² off (root mean square), but the 24 of a metal on a carbide, nitride or boride, mostly measured as liquid drops and then raised by 28% (the median by which the solid metals' calculated surface energies exceed their liquids' measured surface tensions), were 1.3 J/m² too high on average, and their differences hardly beat predicting none (1.15 against 1.26 J/m²). The work functions of 41 faces, nearly all of elements, were 0.31 eV off, and 0.11 eV too low on average. Works between other compounds, and the distance, are unchecked. About a fifth of the library was added after this comparison: most of its magnets, ordered alloys and semimetals, every crystal of over 24 atoms, and those with Pr, Nd or a noble gas.", "properties": {"work of separation": {"bar": "missed, with an error in a change of 1.18 J/m², against a bar of 0.45 and 1.44 for predicting no change", "least_change_taken_as_resolved": "1.45 J/m²"}, "contact potential": {"bar": "missed, with an error in a change of 0.41 eV, against a bar of 0.30 and 0.82 for predicting no change", "least_change_taken_as_resolved": "0.45 eV"}}}, "warnings": ["Nothing tests how far the two crystals would react in time, or whether this interface could be grown. Other faces, endings or oxygen contents can give very different values."], "substrate": {"formula": "Cu3Sn", "space_group": "Pmmn", "lattice_lengths_A": [4.282, 5.459, 4.757], "face": "(100)", "cells_in_the_ending": 1, "outer_planes_before_relaxing": "Cu₃Sn, Cu₃Sn at 2.1 Å", "on_the_relaxed_bare_face": "each element's outermost atom lies at a depth of 0.0 Å for Sn and 0.3 Å for Cu", "bare_work_function_eV": 4.75}, "film": {"formula": "NbPd3", "space_group": "I4/mmm", "lattice_lengths_A": [3.896, 3.896, 7.995], "face": "(112)", "cells_in_the_ending": 1, "outer_planes_before_relaxing": "NbPd₃, NbPd₃ at 2.3 Å", "on_the_relaxed_bare_face": "each element's outermost atom lies at a depth of 0.0 Å for Pd and 0.2 Å for Nb", "note": "The lattice lengths are the unstrained crystal's, and the bare levels the strained film's.", "bare_work_function_eV": 4.96}, "fit": "1 cell of NbPd₃(112) on 1 of Cu₃Sn(100), with [11-1] along [001], in 26.0 Å² and 48 atoms; the film is strained by −0.9% and −2.0% in the plane and +1.2% along its normal", "values": {"work_of_separation_J_per_m2": 3.46, "shortest_distance_across_A": 2.66, "contact_potential_eV": 0.21}, "standard_errors": {}, "definitions": {"work_of_separation_J_per_m2": "The energy to part the interface into two relaxed slabs, with the film still strained.", "shortest_distance_across_A": "The shortest distance between an atom of the substrate and one of the film.", "contact_potential_eV": "The film's work function less the substrate's, on the bare faces that join."}, "search": ["the learned potential PET-MAD, with D3's dispersion, relaxed 32 placings, and has a work of separation of 3.70 J/m² for this one", "Cu₃Sn ends, before relaxing and in one cell of its face, in Cu₃Sn, Cu₃Sn at 2.1 Å", "NbPd₃ ends, before relaxing and in one cell of its face, in NbPd₃, NbPd₃ at 2.3 Å"], "other_endings": [], "bonding": "shortest distance across 2.66 Å (Pd–Cu, the film's atom first); contacts within 1.17 times their covalent radii and 0.7 Å of both atoms' shortest: Pd–Cu 23.1 per nm² at 2.66–2.72 Å, Pd–Sn 11.6 per nm² at 2.71–2.74 Å, Nb–Cu 11.6 per nm² at 2.76–2.78 Å", "structure": {"cell_A": [[4.757, 0.0, 0.0], [0.0, 5.459, 0.0], [0.0, 0.0, 38.4]], "symbols": "Cu Cu Cu Sn Cu Cu Cu Sn Cu Cu Cu Sn Cu Cu Cu Sn Cu Cu Cu Sn Cu Cu Cu Sn Nb Pd Pd Pd Nb Pd Pd Pd Nb Pd Pd Pd Nb Pd Pd Pd Nb Pd Pd Pd Nb Pd Pd Pd", "substrate_atoms": 24, "positions_from_the_learned_potential_A": [[3.82, 0.0, 7.24], [1.63, 1.41, 7.23], [1.63, 4.05, 7.23], [3.99, 2.73, 6.9], [0.87, 2.73, 9.3], [3.15, 1.42, 9.29], [3.16, 4.04, 9.29], [0.78, 0.0, 9.3], [3.8, 5.46, 11.4], [1.64, 1.39, 11.42], [1.64, 4.07, 11.42], [4.01, 2.73, 11.46], [0.97, 2.73, 13.55], [3.12, 1.33, 13.55], [3.12, 4.13, 13.55], [0.75, 0.0, 13.54], [3.79, 0.0, 15.69], [1.64, 1.39, 15.67], [1.64, 4.07, 15.67], [4.0, 2.73, 15.64], [0.81, 2.73, 17.8], [3.16, 1.44, 17.83], [3.16, 4.02, 17.83], [0.8, 5.46, 17.78], [1.11, 5.46, 31.26], [1.08, 2.73, 31.5], [3.44, 1.36, 31.43], [3.44, 4.09, 31.43], [2.61, 2.72, 29.24], [2.64, 5.45, 29.15], [0.25, 4.09, 29.13], [0.25, 1.36, 29.13], [4.17, 5.45, 26.86], [4.17, 2.72, 26.86], [1.79, 1.36, 26.86], [1.79, 4.09, 26.86], [0.91, 2.73, 24.61], [0.92, 5.46, 24.59], [3.3, 4.09, 24.58], [3.3, 1.36, 24.58], [2.47, 5.45, 22.27], [2.44, 2.73, 22.29], [0.08, 1.35, 22.31], [0.08, 4.1, 22.31], [3.98, 2.73, 20.12], [3.94, 5.46, 19.99], [1.61, 4.06, 20.01], [1.61, 1.39, 20.01]], "relaxed_positions_A": [[3.82, 0.0, 7.24], [1.63, 1.41, 7.23], [1.63, 4.05, 7.23], [3.99, 2.73, 6.9], [0.87, 2.73, 9.3], [3.15, 1.42, 9.29], [3.16, 4.04, 9.29], [0.78, 0.0, 9.3], [3.8, 5.46, 11.4], [1.64, 1.39, 11.42], [1.64, 4.07, 11.42], [4.01, 2.73, 11.46], [0.98, 2.73, 13.57], [3.11, 1.33, 13.56], [3.11, 4.13, 13.56], [0.74, -0.0, 13.55], [3.81, -0.0, 15.71], [1.64, 1.37, 15.7], [1.64, 4.09, 15.7], [3.99, 2.73, 15.69], [0.78, 2.73, 17.85], [3.15, 1.42, 17.87], [3.15, 4.03, 17.87], [0.81, 5.46, 17.84], [1.08, 5.46, 31.33], [1.05, 2.73, 31.57], [3.41, 1.37, 31.49], [3.41, 4.09, 31.5], [2.58, 2.73, 29.3], [2.61, 5.46, 29.21], [0.22, 4.09, 29.2], [0.22, 1.37, 29.19], [4.14, 5.46, 26.93], [4.13, 2.73, 26.93], [1.76, 1.36, 26.93], [1.76, 4.1, 26.93], [0.91, 2.73, 24.66], [0.91, 5.46, 24.65], [3.29, 4.09, 24.64], [3.29, 1.36, 24.64], [2.46, 5.46, 22.34], [2.43, 2.73, 22.36], [0.07, 1.36, 22.36], [0.07, 4.1, 22.36], [3.99, 2.73, 20.16], [3.96, 5.46, 20.02], [1.62, 4.07, 20.06], [1.62, 1.39, 20.06]], "largest_force_eV_per_A": 0.014}, "run_times": ["structure search with the learned potential PET-MAD and D3 (48 atoms): 127 s on 16 vCPUs (AMD EPYC).", "r²SCAN+rVV10 relaxation of a slab in our DFT code, 3 runs (24 to 48 atoms): 40 to 215 s each on 16 vCPUs (Intel Xeon).", "r²SCAN+rVV10 single point of a slab in our DFT code, 3 runs (24 to 48 atoms): 23 to 205 s each on 16 vCPUs (AMD EPYC, Intel Xeon)."]}